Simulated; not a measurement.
{"material": "Pd on CdS(10-10)", "family": "semiconductors under one contact", "design": {"semiconductor": "CdS", "face": "(10-10)", "contact": "Pd"}, "name": "Pd on CdS(10-10)", "semiconductor": "CdS", "semiconductor_face": "(10-10)", "contact": "Pd", "contact_structure": "fcc", "contact_space_group": "Fm-3m", "spin": "none, so any magnetic order is left out", "terminating_element": null, "segregated_element": null, "method": "Periodic cells of alternating semiconductor and contact, each with two interfaces and its own orientation of the contact, which takes the strain. The learned potential PET-MAD chose each cell's endings and arrangement. Our DFT code then relaxed all but the semiconductor's middle in r²SCAN (PAW, 480 eV). A barrier joins r²SCAN's Fermi level to the bulk's HSE06 band edges through the electrostatic potential in that middle, with spin–orbit coupling in the valence edge. It and the interface energy are means of the cell's two interfaces. The interface energy is against the bulk semiconductor and the strained contact, whose strain energy is the learned potential's, at the chemical potentials given, which are in the middle of any range that is left free, and against the pure element for any added atoms. That with no reservoir has each cell at the potentials that favour it least, of those that the two crystals allow. A relaxation has settled once its forces are under 0.12 eV/Å and the next step promises under 0.03 eV, or once they are under 0.35 eV/Å and two steps have gained under 0.03 eV.", "check_against_measurements": {"summary": "The calculated electron barriers were compared with 84 published values, for cleanly laid metals and a few silicides on 16 semiconductors, and their difference between two semiconductors under one contact was 0.42 eV off (root mean square), or 0.38 eV without two partly finished cases. Diamond, SiC, GaN and ZnO were then set aside, as their barriers had been 0.6 to 1.2 eV off in separate checks of changing the contact, and on the other eleven it was 0.30 eV off, against 0.58 eV for predicting none, with barriers that were 0.16 eV too low on average, and nearly 0.4 eV on ZnS, ZnTe and CdTe. The difference between two contacts on one III–V crystal was worse than predicting none, and so was that between two nitrides or other such compounds on Si or Ge. On Ge, counting a later comparison, six of the seven contacts that were calculated under 0.35 eV measure 0.49 to 0.60. The ordered alloys, InAs, GaSb, AlSb, AlP, BP, BAs, BeTe, CdSe, the polar faces of CdS, compound contacts on any of these but Si and Ge, hole barriers, interface energies and the effect of changing the face are unchecked.", "properties": {"electron barrier": {"bar": "missed, with an error in a change of 0.42 eV, against a bar of 0.40 and 1.50 for predicting no change, once two partly finished cases are counted", "least_change_taken_as_resolved": "0.45 eV"}}, "failed": {"a barrier's change between two contacts on one III–V crystal": "an error in a change of 0.22 eV, against a bar of 0.40 and 0.17 for predicting no change", "a barrier's change between two nitrides or other such compounds on Si or Ge": "an error in a change of 0.36 eV, against a bar of 0.40 and 0.26 for predicting no change"}}, "notes": ["every interface is clean and at 0 K; the search lets the outer 3 to 4 Å of each crystal mix, which for a reactive metal can take up most or all of the contact, as that may be only 11 Å thick", "the search is short and can miss the lowest arrangement, and the barriers have no image lowering or band bending", "the k-mesh is shifted to leave out the zone's centre, so states at a band's very edge aren't sampled; a negative barrier means that the Fermi level lies in the band, and its size is rough", "VASP supplied the band edges' small steps from the k-mesh to the true extrema, and the spin–orbit shift"], "caution": "Some of these results are doubtful; see the notes after them.", "electron_barrier_eV": 0.47, "hole_barrier_eV": 1.69, "hse06_band_gap_eV": 2.16, "interface_energy_J_per_m2": 0.63, "interface_energy_with_no_reservoir_J_per_m2": 0.72, "values_are": "means over the cells", "cells_without_a_result": 0, "barrier_standard_error_eV": 0.2, "barrier_standard_error_is": "from these cells' scatter", "chemical_potentials_against_the_elements_eV": {"Cd": -0.81, "S": -0.81, "Pd": 0.0}, "cells": [{"contact_face": "(100)", "contact_strains_percent": [0.6, -1.9], "area_angstrom2": 113.1, "formula": "Cd64Pd103S65", "electron_barrier_eV": 0.28, "hole_barrier_eV": 1.89, "interface_energy_J_per_m2": 0.66, "rough_electron_barriers_at_the_semiconductors_upper_and_lower_faces_from_the_field_in_its_middle_eV": [0.18, 0.37], "k_mesh": [4, 2, 1], "largest_force_eV_per_angstrom": 0.069, "relaxation_settled": true, "thickest_mixed_layer_angstrom": 1.6, "contact_atoms": 103, "contact_atoms_over_3.6_angstrom_from_the_semiconductors": 59, "structure_from_the_learned_potential": {"lattice_angstrom": [[8.341, 0.0, 0.0], [0.0, 13.555, 0.0], [1.083, -1.044, 42.17]], "species": ["Pd", "Pd", "Pd", "Pd", "Pd", "Pd", "Pd", "Pd", "Pd", "Pd", "Pd", "Pd", "Pd", "Pd", "Pd", "Pd", "Pd", "Pd", "Pd", "Pd", "Pd", "Pd", "Pd", "Pd", "Pd", "Cd", "Pd", "Pd", "Pd", "Pd", "S", "S", "S", "S", "S", "Cd", "Cd", "Cd", "Cd", "Cd", "S", "S", "Cd", "Cd", "S", "S", "S", "Cd", "S", "S", "S", "Cd", "Cd", "Cd", "Cd", "S", "Cd", "Cd", "Cd", "S", "S", "S", "Cd", "S", "Cd", "S", "Cd", "S", "Cd", "S", "Cd", "S", "Cd", "S", "Cd", "S", "Cd", "S", "Cd", "S", "Cd", "S", "Cd", "S", "Cd", "S", "Cd", "S", "Cd", "S", "Cd", "S", "Cd", "S", "Cd", "S", "Cd", "S", "Cd", "S", "Cd", "S", "Cd", "S", "Cd", "S", "Cd", "S", "Cd", "S", "Cd", "S", "Cd", "S", "Cd", "S", "Cd", "S", "Cd", "S", "Cd", "S", "Cd", "S", "Cd", "S", "S", "Cd", "Cd", "S", "Cd", "Cd", "S", "S", "Cd", "Cd", "S", "S", "S", "S", "Cd", "Cd", "S", "Cd", "Cd", "Cd", "S", "Cd", "S", "S", "Pd", "Cd", "Cd", "S", "S", "S", "S", "Pd", "Cd", "Cd", "Pd", "Pd", "Pd", "Pd", "Pd", "Pd", "Pd", "Pd", "Pd", "Pd", "Pd", "Pd", "Pd", "Pd", "Pd", "Pd", "Pd", "Pd", "Pd", "Pd", "Pd", "Pd", "Pd", "Pd", "Pd", "Pd", "Pd", "Pd", "Pd", "Pd", "Pd", "Pd", "Pd", "Pd", "Pd", "Pd", "Pd", "Pd", "Pd", "Pd", "Pd", "Pd", "Pd", "Pd", "Pd", "Pd", "Pd", "Pd", "Pd", "Pd", "Pd", "Pd", "Pd", "Pd", "Pd", "Pd", "Pd", "Pd", "Pd", "Pd", "Pd", "Pd", "Pd", "Pd", "Pd", "Pd", "Pd", "Pd", "Pd", "Pd", "Pd", "Pd"], "cartesian_positions_angstrom": [[4.29, 12.53, -17.343], [6.993, 9.769, -17.301], [1.565, 7.086, -17.293], [4.365, 1.701, -17.318], [7.081, 12.569, -17.315], [7.087, 7.06, -17.274], [4.368, 4.434, -17.28], [7.16, 1.69, -17.3], [1.515, 12.55, -17.279], [1.528, 1.669, -17.281], [4.336, 7.142, -17.24], [1.564, 4.369, -17.241], [1.495, 9.807, -17.234], [7.111, 4.38, -17.227], [4.233, 9.827, -17.196], [8.317, 11.099, -15.383], [0.16, 8.411, -15.369], [3.08, 0.4, -15.373], [5.559, 11.206, -15.358], [2.942, 5.723, -15.295], [2.918, 3.058, -15.282], [5.729, 3.117, -15.276], [5.868, 0.412, -15.284], [0.26, 5.603, -15.229], [2.736, 11.229, -15.182], [0.112, 2.885, -15.15], [2.863, 8.504, -15.115], [5.783, 5.748, -15.095], [5.724, 8.486, -15.057], [0.33, 0.204, -14.922], [6.966, 12.416, -14.028], [4.41, 1.757, -13.991], [4.182, 7.033, -13.942], [7.418, 7.046, -13.915], [2.145, 12.862, -13.605], [1.157, 9.794, -13.314], [4.325, 10.054, -13.301], [1.888, 4.366, -13.196], [4.027, 0.12, -11.635], [0.039, 13.363, -11.652], [3.974, 4.115, -11.431], [0.049, 4.165, -11.406], [8.214, 6.679, -11.345], [4.146, 6.593, -11.276], [0.133, 10.808, -11.264], [4.254, 11.081, -11.091], [6.263, 0.752, -10.488], [6.172, 3.296, -10.405], [2.027, 7.584, -10.288], [1.975, 0.788, -10.244], [6.176, 7.574, -10.183], [6.358, 10.105, -10.08], [2.022, 3.314, -9.984], [2.191, 10.128, -9.96], [6.251, 0.046, -7.991], [6.239, 4.128, -7.943], [2.063, 6.766, -7.838], [2.07, 0.008, -7.814], [6.231, 6.666, -7.777], [6.303, 11.036, -7.753], [2.068, 4.227, -7.672], [2.118, 11.007, -7.641], [4.25, 10.141, -6.577], [4.157, 7.587, -6.64], [4.21, 3.358, -6.6], [4.194, 0.808, -6.668], [-0.001, 10.128, -6.569], [-0.028, 7.578, -6.641], [-0.072, 3.36, -6.596], [-0.045, 0.812, -6.653], [0.0, 0.003, -4.214], [0.0, 11.004, -4.214], [0.0, 6.781, -4.214], [0.0, 4.226, -4.214], [4.17, 0.003, -4.214], [4.17, 11.004, -4.214], [4.17, 6.781, -4.214], [4.17, 4.226, -4.214], [6.256, 10.169, -3.01], [6.256, 7.615, -3.01], [6.256, 3.392, -3.01], [6.256, 0.837, -3.01], [2.085, 10.169, -3.01], [2.085, 7.615, -3.01], [2.085, 3.392, -3.01], [2.085, 0.837, -3.01], [2.085, 0.003, -0.602], [2.085, 11.004, -0.602], [2.085, 6.781, -0.602], [2.085, 4.226, -0.602], [6.256, 0.003, -0.602], [6.256, 11.004, -0.602], [6.256, 6.781, -0.602], [6.256, 4.226, -0.602], [0.0, 10.169, 0.602], [0.0, 7.615, 0.602], [0.0, 3.392, 0.602], [0.0, 0.837, 0.602], [4.17, 10.169, 0.602], [4.17, 7.615, 0.602], [4.17, 3.392, 0.602], [4.17, 0.837, 0.602], [4.17, 0.003, 3.01], [4.17, 11.004, 3.01], [4.17, 6.781, 3.01], [4.17, 4.226, 3.01], [0.0, 0.003, 3.01], [0.0, 11.004, 3.01], [0.0, 6.781, 3.01], [0.0, 4.226, 3.01], [2.085, 10.169, 4.214], [2.085, 7.615, 4.214], [2.085, 3.392, 4.214], [2.085, 0.837, 4.214], [6.256, 10.169, 4.214], [6.256, 7.615, 4.214], [6.256, 3.392, 4.214], [6.256, 0.837, 4.214], [6.238, -0.041, 6.57], [6.271, 10.962, 6.65], [6.276, 6.821, 6.652], [6.275, 4.255, 6.609], [2.083, -0.045, 6.55], [2.064, 10.962, 6.642], [2.076, 6.824, 6.644], [2.071, 4.261, 6.596], [-0.002, 0.89, 7.655], [4.162, 10.082, 7.759], [0.002, 10.056, 7.81], [4.151, 0.848, 7.709], [4.168, 3.415, 7.72], [0.009, 3.461, 7.822], [4.173, 7.554, 7.929], [0.014, 7.534, 8.015], [0.174, 13.387, 9.884], [4.11, 13.41, 10.007], [4.12, 4.289, 10.111], [4.149, 10.893, 10.187], [0.033, 10.895, 10.294], [0.05, 4.28, 10.255], [4.147, 6.845, 10.408], [0.089, 6.851, 10.545], [6.331, 0.87, 10.952], [6.22, 3.451, 11.169], [2.134, 3.235, 11.212], [6.22, 9.904, 11.259], [2.078, 0.717, 11.307], [2.15, 9.962, 11.456], [6.236, 7.463, 11.74], [2.186, 7.501, 11.93], [8.269, 11.239, 12.994], [0.014, 0.592, 13.048], [5.146, 0.531, 13.101], [5.836, 11.156, 13.567], [2.38, 11.356, 13.73], [5.686, 3.605, 13.718], [2.392, 3.501, 13.798], [2.583, 7.413, 14.396], [5.323, 7.418, 14.462], [8.258, 7.42, 14.609], [4.065, 9.95, 14.796], [4.02, 4.925, 14.801], [3.98, 2.102, 14.897], [6.817, 2.03, 14.946], [6.762, 12.769, 14.961], [1.188, 4.948, 15.019], [3.926, 12.775, 15.008], [6.862, 5.012, 15.028], [6.872, 9.801, 15.055], [1.256, 9.879, 15.053], [1.182, 2.036, 15.041], [1.19, 12.798, 15.076], [2.67, 6.121, 16.936], [2.692, 8.717, 16.954], [8.128, 0.641, 16.907], [5.35, 0.644, 16.909], [5.4, 8.731, 17.009], [5.389, 6.101, 17.0], [5.391, 11.428, 16.987], [2.613, 0.659, 16.966], [5.402, 3.4, 16.977], [8.169, 3.408, 16.997], [2.629, 3.421, 16.99], [8.163, 11.425, 17.019], [2.623, 11.414, 17.022], [8.199, 6.103, 17.06], [8.217, 8.732, 17.079], [6.779, 1.994, 18.92], [6.77, 12.844, 18.924], [6.778, 10.127, 18.997], [6.785, 7.415, 19.016], [6.788, 4.704, 18.986], [4.009, 2.005, 18.926], [4.0, 12.84, 18.93], [4.008, 10.119, 18.988], [4.014, 7.414, 18.982], [4.014, 4.714, 18.973], [1.219, 1.998, 18.923], [1.212, 12.843, 18.932], [1.243, 10.117, 18.999], [1.27, 7.414, 19.004], [1.253, 4.715, 18.98], [5.399, 0.646, 20.904], [5.386, 11.494, 20.935], [5.381, 8.775, 20.967], [5.4, 6.055, 20.958], [5.407, 3.344, 20.94], [2.619, 0.646, 20.9], [2.612, 11.491, 20.939], [2.614, 8.769, 20.975], [2.631, 6.052, 20.968], [2.632, 3.345, 20.938], [8.177, 0.645, 20.898], [8.172, 11.489, 20.93], [8.173, 8.77, 20.968], [8.19, 6.056, 20.954], [8.197, 3.345, 20.926], [4.009, 12.854, 22.894], [3.974, 10.126, 22.925], [4.003, 7.419, 22.941], [4.031, 4.702, 22.93], [4.023, 1.998, 22.906], [1.237, 12.847, 22.885], [1.201, 10.124, 22.93], [1.217, 7.403, 22.942], [1.244, 4.682, 22.928], [1.247, 1.995, 22.902], [6.797, 12.853, 22.875], [6.758, 10.125, 22.915], [6.762, 7.412, 22.932], [6.81, 4.708, 22.917], [6.818, 2.008, 22.899]]}, "structure_relaxed_in_r2scan": {"lattice_angstrom": [[8.341, 0.0, 0.0], [0.0, 13.555, 0.0], [1.084, -1.048, 42.216]], "species": ["Pd", "Pd", "Pd", "Pd", "Pd", "Pd", "Pd", "Pd", "Pd", "Pd", "Pd", "Pd", "Pd", "Pd", "Pd", "Pd", "Pd", "Pd", "Pd", "Pd", "Pd", "Pd", "Pd", "Pd", "Pd", "Cd", "Pd", "Pd", "Pd", "Pd", "S", "S", "S", "S", "S", "Cd", "Cd", "Cd", "Cd", "Cd", "S", "S", "Cd", "Cd", "S", "S", "S", "Cd", "S", "S", "S", "Cd", "Cd", "Cd", "Cd", "S", "Cd", "Cd", "Cd", "S", "S", "S", "Cd", "S", "Cd", "S", "Cd", "S", "Cd", "S", "Cd", "S", "Cd", "S", "Cd", "S", "Cd", "S", "Cd", "S", "Cd", "S", "Cd", "S", "Cd", "S", "Cd", "S", "Cd", "S", "Cd", "S", "Cd", "S", "Cd", "S", "Cd", "S", "Cd", "S", "Cd", "S", "Cd", "S", "Cd", "S", "Cd", "S", "Cd", "S", "Cd", "S", "Cd", "S", "Cd", "S", "Cd", "S", "Cd", "S", "Cd", "S", "Cd", "S", "Cd", "S", "S", "Cd", "Cd", "S", "Cd", "Cd", "S", "S", "Cd", "Cd", "S", "S", "S", "S", "Cd", "Cd", "S", "Cd", "Cd", "Cd", "S", "Cd", "S", "S", "Pd", "Cd", "Cd", "S", "S", "S", "S", "Pd", "Cd", "Cd", "Pd", "Pd", "Pd", "Pd", "Pd", "Pd", "Pd", "Pd", "Pd", "Pd", "Pd", "Pd", "Pd", "Pd", "Pd", "Pd", "Pd", "Pd", "Pd", "Pd", "Pd", "Pd", "Pd", "Pd", "Pd", "Pd", "Pd", "Pd", "Pd", "Pd", "Pd", "Pd", "Pd", "Pd", "Pd", "Pd", "Pd", "Pd", "Pd", "Pd", "Pd", "Pd", "Pd", "Pd", "Pd", "Pd", "Pd", "Pd", "Pd", "Pd", "Pd", "Pd", "Pd", "Pd", "Pd", "Pd", "Pd", "Pd", "Pd", "Pd", "Pd", "Pd", "Pd", "Pd", "Pd", "Pd", "Pd", "Pd", "Pd", "Pd", "Pd", "Pd"], "cartesian_positions_angstrom": [[4.284, 12.524, -17.351], [6.991, 9.762, -17.313], [1.561, 7.092, -17.309], [4.365, 1.698, -17.325], [7.082, 12.58, -17.335], [7.087, 7.064, -17.288], [4.378, 4.433, -17.29], [7.164, 1.707, -17.316], [1.514, 12.553, -17.28], [1.525, 1.676, -17.293], [4.341, 7.14, -17.259], [1.57, 4.378, -17.248], [1.495, 9.806, -17.235], [7.112, 4.39, -17.237], [4.239, 9.83, -17.207], [8.33, 11.117, -15.402], [0.152, 8.41, -15.351], [3.06, 0.402, -15.376], [5.59, 11.198, -15.374], [2.95, 5.724, -15.3], [2.93, 3.055, -15.292], [5.754, 3.119, -15.258], [5.837, 0.405, -15.325], [0.266, 5.611, -15.238], [2.776, 11.25, -15.181], [0.123, 2.912, -15.177], [2.859, 8.511, -15.144], [5.782, 5.764, -15.09], [5.707, 8.463, -15.069], [0.314, 0.238, -14.948], [6.966, 12.435, -14.031], [4.413, 1.753, -13.994], [4.144, 7.044, -13.905], [7.444, 7.039, -13.878], [2.122, 12.852, -13.576], [1.163, 9.84, -13.333], [4.346, 10.061, -13.315], [1.875, 4.356, -13.214], [4.007, 0.118, -11.69], [0.036, 13.375, -11.692], [3.958, 4.122, -11.398], [0.062, 4.173, -11.354], [8.21, 6.689, -11.351], [4.134, 6.602, -11.281], [0.142, 10.819, -11.24], [4.264, 11.08, -11.08], [6.248, 0.742, -10.484], [6.172, 3.286, -10.444], [2.017, 7.592, -10.271], [1.975, 0.786, -10.233], [6.169, 7.573, -10.163], [6.363, 10.104, -10.095], [2.023, 3.304, -9.959], [2.201, 10.137, -9.968], [6.251, 0.045, -8.008], [6.238, 4.123, -7.944], [2.061, 6.767, -7.845], [2.07, 0.002, -7.828], [6.23, 6.658, -7.786], [6.304, 11.039, -7.747], [2.069, 4.234, -7.64], [2.121, 11.006, -7.63], [4.253, 10.135, -6.592], [4.158, 7.586, -6.629], [4.214, 3.349, -6.611], [4.196, 0.803, -6.655], [0.0, 10.124, -6.584], [-0.031, 7.578, -6.63], [-0.075, 3.352, -6.61], [-0.046, 0.808, -6.643], [0.0, 0.003, -4.214], [0.0, 11.004, -4.214], [0.0, 6.781, -4.214], [0.0, 4.226, -4.214], [4.17, 0.003, -4.214], [4.17, 11.004, -4.214], [4.17, 6.781, -4.214], [4.17, 4.226, -4.214], [6.256, 10.169, -3.01], [6.256, 7.615, -3.01], [6.256, 3.392, -3.01], [6.256, 0.837, -3.01], [2.085, 10.169, -3.01], [2.085, 7.615, -3.01], [2.085, 3.392, -3.01], [2.085, 0.837, -3.01], [2.085, 0.003, -0.602], [2.085, 11.004, -0.602], [2.085, 6.781, -0.602], [2.085, 4.226, -0.602], [6.256, 0.003, -0.602], [6.256, 11.004, -0.602], [6.256, 6.781, -0.602], [6.256, 4.226, -0.602], [0.0, 10.169, 0.602], [0.0, 7.615, 0.602], [0.0, 3.392, 0.602], [0.0, 0.837, 0.602], [4.17, 10.169, 0.602], [4.17, 7.615, 0.602], [4.17, 3.392, 0.602], [4.17, 0.837, 0.602], [4.17, 0.003, 3.01], [4.17, 11.004, 3.01], [4.17, 6.781, 3.01], [4.17, 4.226, 3.01], [0.0, 0.003, 3.01], [0.0, 11.004, 3.01], [0.0, 6.781, 3.01], [0.0, 4.226, 3.01], [2.085, 10.169, 4.214], [2.085, 7.615, 4.214], [2.085, 3.392, 4.214], [2.085, 0.837, 4.214], [6.256, 10.169, 4.214], [6.256, 7.615, 4.214], [6.256, 3.392, 4.214], [6.256, 0.837, 4.214], [6.226, -0.045, 6.584], [6.265, 10.963, 6.634], [6.274, 6.812, 6.67], [6.267, 4.252, 6.598], [2.067, -0.049, 6.562], [2.064, 10.965, 6.621], [2.08, 6.81, 6.655], [2.066, 4.255, 6.586], [-0.015, 0.887, 7.641], [4.158, 10.09, 7.77], [0.002, 10.056, 7.808], [4.134, 0.845, 7.692], [4.163, 3.405, 7.727], [0.003, 3.449, 7.824], [4.169, 7.564, 7.909], [0.018, 7.536, 7.986], [0.099, 13.413, 9.911], [4.074, 13.408, 10.015], [4.109, 4.294, 10.089], [4.144, 10.892, 10.174], [0.04, 10.913, 10.235], [0.04, 4.28, 10.227], [4.148, 6.843, 10.412], [0.095, 6.841, 10.538], [6.265, 0.889, 10.909], [6.213, 3.458, 11.169], [2.124, 3.246, 11.216], [6.246, 9.935, 11.268], [2.033, 0.731, 11.269], [2.129, 9.977, 11.475], [6.251, 7.479, 11.687], [2.178, 7.505, 11.902], [8.27, 11.253, 12.992], [0.051, 0.574, 13.105], [5.201, 0.547, 13.145], [5.832, 11.167, 13.554], [2.39, 11.359, 13.727], [5.705, 3.604, 13.691], [2.378, 3.507, 13.775], [2.583, 7.409, 14.396], [5.308, 7.421, 14.497], [8.258, 7.424, 14.597], [4.064, 9.959, 14.826], [4.032, 4.914, 14.8], [3.987, 2.125, 14.912], [6.833, 2.048, 14.959], [6.768, 12.749, 14.978], [1.193, 4.951, 15.024], [3.94, 12.77, 15.019], [6.866, 5.025, 15.013], [6.864, 9.79, 15.04], [1.258, 9.885, 15.06], [1.202, 2.044, 15.064], [1.214, 12.788, 15.114], [2.685, 6.124, 16.942], [2.688, 8.718, 16.967], [8.136, 0.641, 16.912], [5.359, 0.645, 16.914], [5.387, 8.736, 17.013], [5.393, 6.103, 17.001], [5.388, 11.433, 16.998], [2.626, 0.661, 16.987], [5.41, 3.404, 16.994], [8.172, 3.408, 17.01], [2.641, 3.427, 17.009], [8.155, 11.427, 17.028], [2.625, 11.415, 17.045], [8.209, 6.103, 17.05], [8.212, 8.731, 17.065], [6.783, 1.993, 18.938], [6.774, 12.842, 18.942], [6.779, 10.119, 19.008], [6.785, 7.416, 19.023], [6.799, 4.712, 19.0], [4.015, 2.007, 18.958], [4.006, 12.841, 18.955], [4.003, 10.117, 19.01], [4.014, 7.42, 19.003], [4.022, 4.723, 18.989], [1.228, 1.998, 18.943], [1.214, 12.843, 18.948], [1.233, 10.112, 19.017], [1.27, 7.413, 19.013], [1.262, 4.717, 18.989], [5.406, 0.644, 20.928], [5.389, 11.493, 20.954], [5.375, 8.779, 20.985], [5.402, 6.059, 20.972], [5.414, 3.344, 20.957], [2.622, 0.646, 20.921], [2.612, 11.487, 20.961], [2.61, 8.77, 21.002], [2.636, 6.056, 20.984], [2.638, 3.351, 20.96], [8.176, 0.644, 20.913], [8.172, 11.493, 20.951], [8.17, 8.771, 20.985], [8.198, 6.049, 20.961], [8.202, 3.337, 20.944], [4.006, 12.85, 22.918], [3.972, 10.124, 22.952], [4.004, 7.421, 22.963], [4.037, 4.702, 22.952], [4.029, 2.0, 22.934], [1.238, 12.846, 22.903], [1.202, 10.123, 22.962], [1.213, 7.399, 22.956], [1.247, 4.683, 22.949], [1.252, 2.002, 22.923], [6.797, 12.849, 22.901], [6.758, 10.124, 22.942], [6.76, 7.41, 22.933], [6.818, 4.704, 22.934], [6.816, 2.002, 22.929]]}}, {"contact_face": "(111)", "contact_strains_percent": [0.6, -5.6], "area_angstrom2": 56.5, "formula": "Cd28Pd54S27", "electron_barrier_eV": 0.67, "hole_barrier_eV": 1.49, "interface_energy_J_per_m2": 0.6, "rough_electron_barriers_at_the_semiconductors_upper_and_lower_faces_from_the_field_in_its_middle_eV": [0.6, 0.75], "depth_of_the_deepest_atom_whose_bonding_differs_from_the_bulks_angstrom": 3.7, "k_mesh": [4, 4, 1], "largest_force_eV_per_angstrom": 0.044, "relaxation_settled": true, "thickest_mixed_layer_angstrom": 3.4, "contact_atoms": 54, "contact_atoms_over_3.6_angstrom_from_the_semiconductors": 22, "structure_from_the_learned_potential": {"lattice_angstrom": [[4.17, 6.778, 0.0], [-4.17, 6.778, 0.0], [-1.125, -4.168, 37.73]], "species": ["Pd", "Pd", "Pd", "Pd", "Pd", "Pd", "Pd", "Pd", "Pd", "S", "Pd", "Pd", "Cd", "Cd", "Pd", "Pd", "Pd", "Pd", "Pd", "Pd", "Pd", "S", "Pd", "Cd", "S", "Cd", "S", "Cd", "Cd", "S", "Cd", "S", "Cd", "S", "Cd", "S", "Cd", "S", "Cd", "S", "Cd", "S", "Cd", "S", "Cd", "S", "Cd", "S", "Cd", "S", "Cd", "S", "Cd", "S", "Cd", "S", "Cd", "S", "Cd", "S", "Cd", "S", "S", "Cd", "Cd", "S", "S", "Cd", "S", "Cd", "Pd", "S", "S", "Cd", "Pd", "Pd", "Pd", "Pd", "Pd", "Cd", "Pd", "Pd", "Pd", "Pd", "Pd", "Pd", "Pd", "Pd", "Pd", "Pd", "Pd", "Pd", "Pd", "Pd", "Pd", "Pd", "Pd", "Pd", "Pd", "Pd", "Pd", "Pd", "Pd", "Pd", "Pd", "Pd", "Pd", "Pd", "Pd"], "cartesian_positions_angstrom": [[-0.672, 6.127, -15.662], [2.113, 10.618, -15.602], [0.737, 3.804, -15.612], [-2.125, 8.322, -15.778], [3.478, 8.357, -15.548], [-0.693, 10.579, -15.493], [0.706, 12.839, -15.535], [0.714, 8.366, -15.47], [2.138, 6.104, -15.306], [0.506, 5.258, -13.798], [-1.865, 5.731, -13.3], [0.872, 10.146, -13.288], [-1.474, 8.484, -13.276], [3.931, 7.077, -13.153], [-0.58, 3.154, -13.249], [1.149, 7.395, -12.84], [2.491, 4.445, -12.815], [0.096, 5.164, -11.397], [0.624, 11.977, -11.302], [1.025, 2.395, -11.175], [-0.24, 9.279, -11.007], [0.618, 7.223, -10.386], [2.933, 7.307, -10.417], [-1.701, 3.266, -10.593], [-3.109, 7.134, -10.148], [2.401, 4.512, -10.009], [-2.06, 4.072, -8.021], [2.078, 6.979, -7.773], [-2.121, 6.615, -7.783], [2.101, 4.404, -7.563], [-0.038, 3.421, -6.634], [0.038, 0.874, -6.583], [0.062, 10.184, -6.636], [-0.091, 7.628, -6.644], [0.0, 0.003, -4.214], [0.0, 11.004, -4.214], [0.0, 6.781, -4.214], [0.0, 4.226, -4.214], [2.085, 3.392, -3.01], [-2.085, 7.615, -3.01], [-2.085, 3.392, -3.01], [2.085, 7.615, -3.01], [-2.085, 6.781, -0.602], [-2.085, 4.226, -0.602], [2.085, 6.781, -0.602], [2.085, 4.226, -0.602], [0.0, 10.169, 0.602], [0.0, 7.615, 0.602], [0.0, 3.392, 0.602], [0.0, 0.837, 0.602], [0.0, 6.781, 3.01], [0.0, 4.226, 3.01], [0.0, 0.003, 3.01], [0.0, 11.004, 3.01], [-2.085, 3.392, 4.214], [2.085, 7.615, 4.214], [2.085, 3.392, 4.214], [-2.085, 7.615, 4.214], [2.145, 6.759, 6.592], [2.053, 4.214, 6.62], [-2.034, 6.778, 6.628], [-2.098, 4.229, 6.619], [0.071, 7.7, 7.726], [-0.017, 3.338, 7.822], [0.002, 10.233, 7.841], [0.038, 0.777, 7.881], [-0.522, 4.551, 10.044], [0.371, 6.872, 10.085], [-0.846, 10.909, 10.21], [4.021, 6.588, 10.239], [1.174, 3.007, 10.62], [2.201, 8.418, 11.099], [-1.941, 7.796, 11.173], [-1.835, 4.561, 12.445], [-0.397, 11.296, 12.504], [2.389, 6.809, 12.781], [-3.203, 6.795, 12.835], [-0.4, 2.324, 12.856], [-0.397, 6.81, 12.86], [1.018, 4.582, 12.864], [0.98, 9.093, 12.944], [-1.765, 9.102, 13.085], [3.755, 6.129, 15.062], [0.969, 10.684, 15.114], [-0.427, 3.894, 15.18], [-1.802, 6.15, 15.174], [0.98, 6.156, 15.168], [2.379, 3.892, 15.231], [2.382, 8.402, 15.232], [0.957, 1.625, 15.272], [-0.396, 8.404, 15.289], [-0.414, 5.497, 17.494], [0.979, 3.239, 17.564], [-1.812, 7.749, 17.576], [-1.801, 3.236, 17.503], [-0.406, 0.967, 17.528], [-3.197, 5.496, 17.456], [0.977, 7.745, 17.529], [2.367, 5.505, 17.473], [-0.417, 10.012, 17.522], [-1.78, 4.84, 19.793], [-0.385, 2.58, 19.872], [-3.181, 7.096, 19.878], [0.974, 9.347, 19.782], [2.37, 7.101, 19.794], [-0.435, 11.631, 19.75], [-0.423, 7.101, 19.852], [0.972, 4.847, 19.837], [-1.815, 9.356, 19.921]]}, "structure_relaxed_in_r2scan": {"lattice_angstrom": [[4.17, 6.778, 0.0], [-4.17, 6.778, 0.0], [-1.117, -4.159, 37.763]], "species": ["Pd", "Pd", "Pd", "Pd", "Pd", "Pd", "Pd", "Pd", "Pd", "S", "Pd", "Pd", "Cd", "Cd", "Pd", "Pd", "Pd", "Pd", "Pd", "Pd", "Pd", "S", "Pd", "Cd", "S", "Cd", "S", "Cd", "Cd", "S", "Cd", "S", "Cd", "S", "Cd", "S", "Cd", "S", "Cd", "S", "Cd", "S", "Cd", "S", "Cd", "S", "Cd", "S", "Cd", "S", "Cd", "S", "Cd", "S", "Cd", "S", "Cd", "S", "Cd", "S", "Cd", "S", "S", "Cd", "Cd", "S", "S", "Cd", "S", "Cd", "Pd", "S", "S", "Cd", "Pd", "Pd", "Pd", "Pd", "Pd", "Cd", "Pd", "Pd", "Pd", "Pd", "Pd", "Pd", "Pd", "Pd", "Pd", "Pd", "Pd", "Pd", "Pd", "Pd", "Pd", "Pd", "Pd", "Pd", "Pd", "Pd", "Pd", "Pd", "Pd", "Pd", "Pd", "Pd", "Pd", "Pd", "Pd"], "cartesian_positions_angstrom": [[-0.676, 6.106, -15.655], [2.093, 10.608, -15.619], [0.72, 3.8, -15.624], [-2.131, 8.312, -15.772], [3.467, 8.342, -15.556], [-0.689, 10.57, -15.484], [0.684, 12.84, -15.541], [0.704, 8.346, -15.487], [2.134, 6.08, -15.304], [0.491, 5.246, -13.768], [-1.927, 5.756, -13.319], [0.858, 10.139, -13.276], [-1.456, 8.481, -13.275], [3.91, 7.11, -13.151], [-0.616, 3.191, -13.255], [1.142, 7.402, -12.878], [2.465, 4.419, -12.801], [0.048, 5.227, -11.402], [0.58, 11.988, -11.307], [0.99, 2.391, -11.196], [-0.259, 9.272, -10.99], [0.727, 7.256, -10.416], [3.017, 7.316, -10.376], [-1.714, 3.276, -10.602], [-3.008, 7.132, -10.168], [2.357, 4.503, -10.028], [-2.049, 4.07, -7.995], [2.1, 6.979, -7.767], [-2.098, 6.619, -7.801], [2.102, 4.403, -7.562], [-0.028, 3.408, -6.63], [0.058, 0.869, -6.578], [0.066, 10.18, -6.639], [-0.075, 7.625, -6.641], [0.0, 0.003, -4.214], [0.0, 11.004, -4.214], [0.0, 6.781, -4.214], [0.0, 4.226, -4.214], [2.085, 3.392, -3.01], [-2.085, 7.615, -3.01], [-2.085, 3.392, -3.01], [2.085, 7.615, -3.01], [-2.085, 6.781, -0.602], [-2.085, 4.226, -0.602], [2.085, 6.781, -0.602], [2.085, 4.226, -0.602], [0.0, 10.169, 0.602], [0.0, 7.615, 0.602], [0.0, 3.392, 0.602], [0.0, 0.837, 0.602], [0.0, 6.781, 3.01], [0.0, 4.226, 3.01], [0.0, 0.003, 3.01], [0.0, 11.004, 3.01], [-2.085, 3.392, 4.214], [2.085, 7.615, 4.214], [2.085, 3.392, 4.214], [-2.085, 7.615, 4.214], [2.152, 6.751, 6.589], [2.064, 4.211, 6.612], [-2.033, 6.772, 6.625], [-2.088, 4.224, 6.619], [0.076, 7.678, 7.721], [-0.005, 3.351, 7.836], [0.014, 10.208, 7.841], [0.042, 0.779, 7.872], [-0.492, 4.561, 10.058], [0.387, 6.886, 10.101], [-0.863, 10.924, 10.156], [4.022, 6.604, 10.242], [1.179, 2.997, 10.609], [2.207, 8.444, 11.06], [-1.932, 7.78, 11.17], [-1.857, 4.55, 12.436], [-0.408, 11.274, 12.451], [2.392, 6.815, 12.758], [-3.227, 6.795, 12.828], [-0.414, 2.333, 12.851], [-0.4, 6.784, 12.874], [1.04, 4.57, 12.887], [0.96, 9.073, 12.954], [-1.769, 9.089, 13.118], [3.745, 6.152, 15.05], [0.959, 10.711, 15.095], [-0.433, 3.917, 15.171], [-1.813, 6.167, 15.175], [0.983, 6.171, 15.17], [2.38, 3.908, 15.247], [2.375, 8.429, 15.219], [0.957, 1.638, 15.29], [-0.393, 8.41, 15.314], [-0.411, 5.501, 17.501], [0.978, 3.247, 17.577], [-1.807, 7.757, 17.598], [-1.804, 3.244, 17.502], [-0.412, 0.975, 17.525], [-3.198, 5.498, 17.463], [0.981, 7.746, 17.536], [2.374, 5.5, 17.479], [-0.409, 10.012, 17.54], [-1.779, 4.839, 19.823], [-0.388, 2.576, 19.889], [-3.175, 7.096, 19.891], [0.981, 9.341, 19.81], [2.373, 7.098, 19.801], [-0.433, 11.628, 19.784], [-0.421, 7.098, 19.877], [0.974, 4.848, 19.861], [-1.817, 9.361, 19.948]]}}], "notes_on_the_results": {"notes": ["at electron barriers under 0.18 eV the Fermi level is inside r²SCAN's own conduction band, whose electrons may hold the barrier up", "in all of its cells the two crystals have mixed, so the interface isn't abrupt: the barrier there is that of the mixed layer found, and not of the contact's own crystal and face, and the interface energy includes the heat of that reaction, as far as this thin cell and short search let it go", "the search could add or remove atoms at the chemical potentials given, as if from a reservoir, and the interface energy includes what that gained; had the two crystals been their only source, with pure elements left over, the same cells would give 0.72 J/m², or less if those elements reacted in turn", "the calculated gap is 0.2 to 0.4 eV narrower than the measured one"]}, "run_times": ["structure search with the learned potential PET-MAD, 2 runs (109 to 232 atoms): 739 to 1,709 s each on 16 vCPUs (AMD EPYC).", "r²SCAN relaxation in our DFT code (232 atoms): 777 s on 60 vCPUs (AMD EPYC).", "r²SCAN single point in our DFT code (232 atoms): 1,395 s on 60 vCPUs (AMD EPYC).", "r²SCAN relaxation in our DFT code (109 atoms): 98 s on 16 vCPUs (AMD EPYC).", "r²SCAN single point in our DFT code (109 atoms): 220 s on 16 vCPUs (Intel Xeon)."]}